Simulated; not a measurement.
{"formula": "CuAlSiSe4", "space_group": "I-4", "property": "large polarons", "method": {"name": "r²SCAN, by Fröhlich's model and Feynman's solution of it, from the band masses, the Born charges and the vibrations at Γ", "program": "dft", "known_error": "In our tests on six simple semiconductors and halides, the electrons' coupling lay within 20% of the value that follows from measurements in five (listed by Devreese, arXiv:cond-mat/0004497) and was half of it in CuCl (whose measured phonon we took from memory), and holes, edges of d or f bands and compounds of Pb, Bi or Po weren't tested."}, "notes": ["Spin–orbit coupling is left out. Where an edge is made of the levels of Se, other than s levels, it can change that carrier's mass severalfold, and the other values change with the mass.", "Masses are in electron masses, at the polar phonons' energy from each band edge, and α is the Fröhlich coupling. The model leaves out short-range forces, which can trap a carrier whatever its α.", "Here k is in the reciprocal vectors of the cell that is given.", "The remaining notes are on the crystal's structure and ground state.", "r²SCAN puts Cu's and Ag's filled d levels too high, so such a compound's gap is typically 0.6 to 1.1 eV too narrow, and can close."], "caution": "Some of these results are doubtful; see the notes after them.", "values": {"electron_frohlich_coupling": null, "electron_polaron_binding_meV": null, "electron_polaron_mass_m_e": null, "hole_frohlich_coupling": null, "hole_polaron_binding_meV": null, "hole_polaron_mass_m_e": null, "mean_longitudinal_polar_phonon_meV": 40}, "structure": {"cell": {"a": 5.627, "c": 10.281}, "sites": [["Cu", "2a", 0, 0, 0], ["Al", "2b", 0, 0, 0.5], ["Si", "2c", 0, 0.5, 0.25], ["Se", "8g", 0.2443, 0.2537, 0.367]], "relaxed_in": "r²SCAN", "starting_structure": "a calculated one, made by putting other elements into a structure from the Materials Project or the Crystallography Open Database and relaxing it with the learned potential PET-OMat"}, "ground_state": {"method": "r²SCAN", "program": "dft", "energy_above_hull_meV_per_atom": 9, "magnetic_order": "none"}, "notes_on_the_results": {"notes": ["ε∞ is 6.59 and ε₀ is 8.58, and 1/ε∞ − 1/ε₀, as a mean over directions, is 0.0351. The longitudinal polar modes that screen most lie between 19 and 54 meV.", "Electrons, at a point near k = (0.02, 0.1, 1): the conductivity mass is 0.98, and α uses ⟨√m⟩² = 1.1. Summed over the polar modes, α is 0.69, and with a mean phonon of 40 meV the length √(ħ/2mω) is 9.5 Å. The polaron is bound by 27.5 meV, and its mass is 1.1. With the band's anisotropy, the coupling is taken to add to the polaron's mass as α = 0.77 would in a round band. By direction and band, the masses run from about 0.57 to 2.0 or more, so one mass stands for them only roughly. None of these numbers for the electrons counts as a value, since in r²SCAN another valley at a point near k = (0, 0, 0.11), or a flat stretch of the band, lies within 0.05 eV of their edge, and the model leaves that out.", "Holes, at the zone-boundary point k = (0.5, 0.5, 0): the conductivity mass is 1.2, and α uses ⟨√m⟩² = 1.5. Summed over the polar modes, α is 0.82, and with a mean phonon of 40 meV the length √(ħ/2mω) is 7.9 Å. The polaron is bound by 33.0 meV, and its mass is 1.5. With the band's anisotropy, the coupling is taken to add to the polaron's mass as α = 1.18 would in a round band. By direction and band, the masses run from about 0.65 to 11 or more, so one mass stands for them only roughly. None of these numbers for the holes counts as a value, since in r²SCAN another valley at Γ, or a flat stretch of the band, lies within 0.05 eV of their edge, and the model leaves that out."]}, "run_times": {"this_property": ["r²SCAN DFPT Γ-point phonons, permittivity and Born charges with their ground state (7 atoms, 5×5×5 k-mesh, further k-points of its own for the field's response): 26 s on 16 vCPUs (AMD EPYC).", "r²SCAN single point with band energies, 8 runs (7 atoms, 4×4×4 k-mesh): from 7 s (bands at 5 k-points) to 30 s (bands at 197 k-points) on 4 vCPUs (Intel Xeon), summing to 1.8 min.", "Together these used 14 vCPU-minutes."]}}